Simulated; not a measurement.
{"material": "amorphous SiO₂/largely crystalline HfO₂ with an oxide layer of 75% Ga and 25% Al", "family": "dipole layers between amorphous silica and largely crystalline hafnia", "design": {"dopant": "Al", "codopant": "Ga", "share": 75}, "added_cations_1e14_per_cm2": {"Al": 1.81, "Ga": 5.44}, "method": "Learned potentials made this structure. NEP89 quenched the two films, and PET-MAD relaxed them, and then, with every mass set to 25 u, melted the middle of the stack at 5000 K, held it at 3200 K for 4.5 ps, cooled it to 1400 K in 9 ps and then to 100 K, and relaxed it. r²SCAN at 500 eV (PAW, Γ point, dipole correction) then relaxed it for up to 12 steps, towards 0.12 eV/Å. Atoms tagged 0 stayed where the potentials put them, and those tagged 2 moved as one body. The undoped stacks' and crystalline oxides' values were calculated beforehand in the DFT code, with the same PAW files. A threshold shift is the vacuum step of a blank, which is the same stack with a layer of HfO₂, less this stack's.", "check_against_measurements": "This method missed its check: for six elements, differences between mean shifts were 0.32 V off, where 0.25 was allowed and predicting no change gives 0.44. That supports a large change's direction, and not its size. The other quantities are unchecked. Measured with Al alone, in other stacks: +40 mV for each 10¹⁴/cm² (Suarez-Segovia et al., IEEE Electron Device Letters), and +0.12 V for 0.56 nm of its oxide (Zheng et al., IEEE Transactions on Electron Devices, 2022). No measured shift was compared for Ga.", "limits": "There is no silicon channel, gate metal or fixed charge, and the layer was put at the interface by hand. The potentials have no explicit long-range electrostatics. PET-MAD's energies favour large dipoles more than r²SCAN's do, so it probably exaggerates differences between layers. The slab's free faces can set its gap. The melt's height is fixed by an assumed volume for each oxide, which the added thickness mostly repeats.", "note": "This is one small glass. Its step scatters from glass to glass by 0.6 to 1.2 V, depending on the layer, so only the mean of many is a prediction. A state's shares are as the DFT code divides it among the atoms, and another division would give other shares.", "zero_of_the_shifts": "The blank only adds HfO₂ to HfO₂, which should shift nothing, yet its vacuum step lies 0.26 ± 0.05 V from that of the stack with no layer, for an unknown cause. So the zero of these shifts is unsure by about that much, and those from the blank were mostly more negative than the measured ones.", "threshold_shift_of_all_cells_V": {"mean": 0.098, "standard_error": 0.073, "cells": 128, "mean_from_the_stack_with_no_layer": 0.363}, "r2SCAN": {"vacuum_step_hafnia_less_silica_eV": -1.77, "slab_gap_eV": 3.778, "highest_filled_state_shares": {"Si": 0.0, "O": 0.94, "Hf": 0.01, "Ga": 0.04, "Al": 0.0}, "lowest_empty_state_shares": {"Si": 0.01, "O": 0.51, "Hf": 0.36, "Ga": 0.08, "Al": 0.04}, "threshold_shift_V": 0.144, "largest_force_left_eV_per_angstrom": 0.112, "dopants": {"Al": {"effective_coordination_number": 4.15, "oxygen_bond_angstrom": 1.813, "share_of_its_oxygens_on_Si": 0.11, "share_of_its_oxygens_on_Hf": 0.89}, "Ga": {"effective_coordination_number": 4.37, "oxygen_bond_angstrom": 1.898, "share_of_its_oxygens_on_Si": 0.17, "share_of_its_oxygens_on_Hf": 0.83}}, "Si_O_Si_bridges": 44, "oxygens_on_one_Si": 8, "O_O_bonds": 0}, "structure_from_the_learned_potentials": {"cell_angstrom": [10.5, 10.5, 29.0], "elements": "Si Si O O Si O O Si O Si Si Si O O O O Si Si O O O O Si O O O O O Si O Si O O O O O Si O Si O Si O O O O O O O O O Si O Si Si Si Si O Si O O O O O Si Si O O O O O O Si O O O O O O Hf O O O O O Hf O O Hf O Hf O O Hf O O O Hf Hf O Hf Hf O O Hf O O O O Hf Hf O Hf Hf Hf O O O O Hf O O O O O O O Hf O Hf Hf O O Hf O O O O Hf Hf Hf O Hf O O O O O O Ga O O O Al O O Ga Al Ga Ga O Ga Ga O O", "tags": "10011110111001011101001010100101101010011100011111101000111000010011101011221221211222222111112112122221121222212121111222111111212221212121112211111111111111111111", "positions_angstrom": [[3.152, 4.117, 13.408], [10.06, 7.42, 6.583], [2.42, 7.739, 7.721], [3.008, 8.042, 10.067], [9.938, 1.494, 13.341], [0.097, 4.965, 12.077], [6.568, 3.569, 10.823], [6.4, 3.985, 7.129], [8.593, 6.885, 11.639], [1.764, 10.174, 12.542], [7.043, 0.807, 12.872], [7.18, 6.887, 6.276], [9.618, 8.591, 7.634], [4.826, 8.436, 15.086], [2.889, 2.609, 8.645], [0.65, 9.254, 9.744], [0.75, 3.577, 11.502], [7.84, 3.662, 9.795], [6.654, 5.325, 6.186], [8.326, 2.08, 9.768], [2.307, 5.9, 5.925], [6.117, 7.909, 5.546], [5.366, 4.576, 11.272], [0.992, 3.598, 7.119], [4.164, 4.366, 10.237], [8.722, 7.001, 5.717], [0.44, 6.79, 10.384], [6.251, 1.048, 8.693], [8.091, 9.01, 7.999], [4.66, 4.342, 12.74], [3.432, 8.661, 8.571], [1.987, 0.473, 11.081], [0.596, 0.372, 13.421], [0.709, 1.144, 8.566], [0.802, 3.42, 9.872], [4.889, 4.062, 7.698], [9.744, 5.899, 11.066], [2.571, 5.163, 8.4], [4.986, 8.916, 6.171], [1.467, 8.61, 12.125], [1.534, 0.081, 9.516], [8.63, 0.615, 12.966], [0.806, 8.001, 5.678], [0.138, 6.085, 7.343], [6.625, 2.439, 6.548], [6.302, 10.175, 13.83], [6.642, 0.652, 11.312], [5.946, 3.399, 15.911], [9.712, 2.362, 14.675], [8.943, 4.769, 10.203], [7.134, 6.47, 12.25], [2.778, 10.134, 8.564], [1.407, 8.075, 10.578], [1.266, 2.675, 8.454], [3.678, 4.028, 8.765], [6.469, 0.862, 7.068], [6.02, 6.049, 11.127], [6.288, 8.591, 14.269], [2.932, 10.144, 13.684], [7.447, 4.266, 8.328], [7.717, 10.283, 7.012], [4.834, 8.659, 7.777], [3.55, 8.438, 5.484], [7.354, 0.74, 9.847], [1.484, 5.181, 7.174], [7.299, 7.582, 7.762], [10.305, 2.403, 12.06], [7.974, 9.756, 9.47], [6.633, 2.149, 13.712], [5.354, 0.035, 6.143], [6.432, 7.771, 12.908], [2.321, 7.546, 6.106], [5.544, 5.825, 15.01], [3.442, 4.596, 16.76], [3.799, 4.343, 23.465], [6.244, 7.837, 23.513], [8.29, 0.826, 19.538], [6.564, 6.085, 21.7], [7.68, 0.837, 21.98], [6.058, 2.432, 18.295], [3.843, 6.082, 21.504], [8.075, 4.887, 15.778], [2.697, 8.094, 19.73], [9.097, 9.585, 21.504], [7.681, 4.336, 21.986], [9.051, 7.838, 23.461], [3.798, 0.838, 23.456], [2.432, 7.834, 21.982], [6.239, 0.833, 23.505], [1.747, 4.098, 18.053], [8.396, 8.658, 17.689], [2.652, 5.525, 14.196], [9.257, 9.398, 19.303], [4.596, 1.019, 15.821], [9.045, 0.839, 23.457], [10.258, 6.744, 17.54], [1.39, 7.965, 18.131], [10.345, 6.085, 23.09], [5.802, 9.542, 18.095], [2.432, 4.336, 21.987], [5.097, 9.583, 23.084], [6.562, 2.587, 21.698], [1.317, 9.586, 21.702], [4.0, 6.38, 15.94], [5.275, 4.561, 19.124], [6.243, 4.332, 23.516], [0.486, 9.953, 18.395], [9.091, 2.59, 21.504], [5.094, 6.084, 23.092], [2.429, 0.837, 21.985], [3.842, 2.593, 21.506], [9.278, 6.185, 19.348], [7.684, 7.835, 21.986], [4.36, 2.571, 19.459], [1.313, 6.085, 21.695], [2.237, 6.104, 18.341], [0.668, 4.463, 16.238], [7.912, 7.822, 19.94], [9.437, 2.78, 19.361], [9.049, 4.343, 23.462], [3.845, 9.583, 21.5], [1.312, 2.586, 21.695], [2.718, 0.783, 19.857], [7.993, 4.291, 19.765], [2.832, 4.146, 19.834], [7.604, 6.198, 17.971], [8.691, 7.008, 16.209], [10.054, 6.811, 14.82], [10.344, 9.584, 23.091], [6.886, 4.209, 17.801], [0.994, 7.833, 23.512], [0.988, 0.837, 23.514], [5.094, 2.586, 23.091], [5.281, 0.781, 19.848], [0.992, 4.333, 23.512], [0.661, 2.196, 18.434], [3.801, 7.836, 23.454], [4.226, 9.593, 19.441], [10.343, 2.586, 23.089], [4.029, 6.164, 19.374], [7.432, 8.17, 15.273], [3.553, 9.887, 15.513], [6.568, 9.584, 21.692], [9.091, 6.087, 21.504], [0.003, 7.791, 19.736], [8.671, 3.155, 17.542], [2.177, 7.547, 16.067], [7.488, 0.766, 16.597], [4.011, 2.899, 16.106], [4.923, 6.896, 17.617], [5.224, 7.789, 19.882], [3.1, 2.314, 17.761], [6.655, 4.564, 14.611], [3.219, 2.941, 14.488], [7.375, 5.168, 13.16], [6.579, 7.859, 18.474], [1.774, 0.763, 18.366], [6.748, 0.678, 18.272], [6.4, 1.506, 15.438], [0.04, 4.533, 19.275], [9.529, 3.64, 15.909], [1.124, 6.074, 15.196], [2.836, 9.896, 17.511], [2.209, 3.609, 12.197]]}, "structure_after_r2SCAN": {"cell_angstrom": [10.5, 10.5, 29.0], "elements": "Si Si O O Si O O Si O Si Si Si O O O O Si Si O O O O Si O O O O O Si O Si O O O O O Si O Si O Si O O O O O O O O O Si O Si Si Si Si O Si O O O O O Si Si O O O O O O Si O O O O O O Hf O O O O O Hf O O Hf O Hf O O Hf O O O Hf Hf O Hf Hf O O Hf O O O O Hf Hf O Hf Hf Hf O O O O Hf O O O O O O O Hf O Hf Hf O O Hf O O O O Hf Hf Hf O Hf O O O O O O Ga O O O Al O O Ga Al Ga Ga O Ga Ga O O", "tags": "10011110111001011101001010100101101010011100011111101000111000010011101011221221211222222111112112122221121222212121111222111111212221212121112211111111111111111111", "positions_angstrom": [[3.378, 4.028, 13.3], [10.06, 7.42, 6.583], [2.42, 7.739, 7.721], [3.084, 8.03, 10.057], [10.162, 1.372, 13.269], [0.171, 4.897, 12.044], [6.678, 3.489, 10.752], [6.4, 3.985, 7.129], [8.75, 6.886, 11.443], [1.948, 10.104, 12.493], [7.303, 0.76, 12.773], [7.18, 6.887, 6.276], [9.618, 8.591, 7.634], [5.151, 8.347, 14.916], [2.889, 2.609, 8.645], [0.689, 9.212, 9.762], [0.879, 3.538, 11.48], [7.941, 3.623, 9.729], [6.654, 5.325, 6.186], [8.427, 2.046, 9.65], [2.307, 5.9, 5.925], [6.117, 7.909, 5.546], [5.5, 4.52, 11.169], [0.992, 3.598, 7.119], [4.233, 4.361, 10.209], [8.722, 7.001, 5.717], [0.616, 6.696, 10.336], [6.251, 1.048, 8.693], [8.091, 9.01, 7.999], [4.874, 4.233, 12.646], [3.432, 8.661, 8.571], [2.057, 0.436, 11.05], [0.84, 0.288, 13.455], [0.709, 1.144, 8.566], [0.855, 3.44, 9.858], [4.889, 4.062, 7.698], [9.884, 5.832, 10.976], [2.571, 5.163, 8.4], [4.986, 8.916, 6.171], [1.582, 8.552, 12.112], [1.535, 0.066, 9.508], [8.882, 0.484, 12.82], [0.806, 8.001, 5.678], [0.138, 6.085, 7.343], [6.625, 2.439, 6.548], [6.583, 10.121, 13.727], [6.769, 0.671, 11.267], [6.338, 3.347, 15.747], [9.915, 2.249, 14.582], [9.064, 4.71, 10.119], [7.31, 6.426, 12.057], [2.778, 10.134, 8.564], [1.492, 8.033, 10.563], [1.266, 2.675, 8.454], [3.678, 4.028, 8.765], [6.469, 0.862, 7.068], [6.155, 5.99, 10.987], [6.596, 8.526, 14.097], [3.222, 10.085, 13.514], [7.447, 4.266, 8.328], [7.717, 10.283, 7.012], [4.834, 8.659, 7.777], [3.55, 8.438, 5.484], [7.415, 0.744, 9.785], [1.484, 5.181, 7.174], [7.299, 7.582, 7.762], [10.515, 2.297, 12.003], [8.003, 9.745, 9.459], [6.998, 2.126, 13.606], [5.354, 0.035, 6.143], [6.631, 7.734, 12.719], [2.321, 7.546, 6.106], [5.891, 5.72, 14.796], [3.878, 4.508, 16.582], [4.318, 4.25, 23.22], [6.764, 7.745, 23.268], [8.752, 0.735, 19.335], [7.083, 5.993, 21.456], [8.2, 0.745, 21.736], [6.529, 2.355, 18.092], [4.363, 5.99, 21.26], [8.458, 4.847, 15.536], [3.177, 7.995, 19.493], [9.617, 9.492, 21.259], [8.201, 4.244, 21.742], [9.571, 7.745, 23.217], [4.317, 0.746, 23.211], [2.952, 7.742, 21.738], [6.759, 0.74, 23.261], [2.181, 4.005, 17.82], [8.882, 8.587, 17.437], [2.98, 5.462, 14.067], [9.731, 9.323, 19.059], [5.014, 0.968, 15.618], [9.565, 0.747, 23.212], [10.699, 6.647, 17.29], [1.836, 7.876, 17.913], [10.865, 5.992, 22.845], [6.274, 9.432, 17.855], [2.952, 4.244, 21.742], [5.617, 9.49, 22.84], [7.082, 2.495, 21.454], [1.837, 9.493, 21.458], [4.377, 6.303, 15.728], [5.735, 4.471, 18.934], [6.762, 4.24, 23.272], [0.966, 9.884, 18.191], [9.611, 2.498, 21.26], [5.614, 5.991, 22.848], [2.949, 0.745, 21.74], [4.362, 2.501, 21.261], [9.747, 6.092, 19.1], [8.204, 7.742, 21.742], [4.817, 2.48, 19.222], [1.833, 5.992, 21.451], [2.668, 6.02, 18.125], [1.066, 4.39, 16.021], [8.394, 7.748, 19.694], [9.886, 2.706, 19.122], [9.569, 4.25, 23.218], [4.365, 9.49, 21.255], [1.832, 2.493, 21.45], [3.197, 0.693, 19.621], [8.462, 4.224, 19.549], [3.301, 4.056, 19.589], [8.048, 6.126, 17.746], [9.092, 6.981, 15.984], [10.431, 6.793, 14.585], [10.864, 9.492, 22.847], [7.295, 4.15, 17.593], [1.514, 7.74, 23.268], [1.508, 0.745, 23.269], [5.614, 2.493, 22.847], [5.753, 0.677, 19.589], [1.512, 4.241, 23.268], [1.103, 2.106, 18.214], [4.321, 7.744, 23.21], [4.694, 9.489, 19.195], [10.863, 2.493, 22.845], [4.476, 6.069, 19.132], [7.76, 8.059, 15.051], [3.947, 9.853, 15.306], [7.088, 9.491, 21.448], [9.611, 5.995, 21.259], [0.465, 7.703, 19.489], [9.09, 3.122, 17.333], [2.554, 7.496, 15.87], [7.942, 0.677, 16.424], [4.402, 2.82, 15.892], [5.362, 6.779, 17.388], [5.694, 7.689, 19.651], [3.517, 2.208, 17.545], [7.027, 4.478, 14.404], [3.445, 2.836, 14.364], [7.635, 5.11, 12.921], [7.036, 7.764, 18.257], [2.244, 0.698, 18.133], [7.196, 0.584, 18.092], [6.832, 1.477, 15.34], [0.5, 4.447, 19.046], [9.909, 3.619, 15.708], [1.472, 6.054, 15.037], [3.304, 9.822, 17.297], [2.352, 3.593, 12.135]]}, "run_times": ["melt and quench of 2 cells with the learned potential PET-MAD, 64 runs (164 atoms): 2,758 to 4,999 s each on 4 vCPUs (AMD EPYC, Intel Xeon).", "r²SCAN relaxation, 128 runs (164 atoms): 114 to 558 s each on 16 vCPUs (AMD EPYC, Intel Xeon).", "HSE06 single point, 4 runs (164 atoms): 427 to 525 s each on 16 vCPUs (AMD EPYC)."]}